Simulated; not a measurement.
{"material": "amorphous As₄₈Se₅₂", "family": "infrared chalcogenide glasses", "design": {"base": "Se", "second": "As", "second_percent": 48, "third": null, "third_percent": 0, "fourth": null, "fourth_percent": 0}, "nominal_atomic_percent": {"As": 48.0, "Se": 52.0}, "method": "One cell of this glass, which learned potentials quenched from the melt and DFT then relaxed. One cell's values scatter about the glass's. The melts were cooled under a load, which was chosen to bring six trial glasses near their measured densities. So fast a quench leaves more disorder than a real glass has, and the composition may really crystallise or unmix. VASP then calculated the cells in r²SCAN+rVV10 at one k-point, without spin. A cell counts as relaxed if no force is over 0.15 eV/Å. A learned potential proposes how the ions follow a strain or a field, and directions in which it slides are pinned. That can leave one cell's modulus a fifth too high. The moduli are Voigt's averages, an upper bound. Neighbours are counted within 0.4 Å of the sum of their covalent radii but not across four-membered rings, and their means are over the atoms. The mean bond length averages each kind of bond's median. The formation energy is from the elements' crystals and molecules, whose runs had their own cutoff and k-meshes, with no correction. The electrons' responses are plain r²SCAN's. The spectrum is of independent electrons on a finer mesh, with the empty bands raised by HSE06's shift. Tauc's line is fitted where α is 100,000 to 400,000 per cm. The index is at 1550 nm, from that spectrum alone. The index leaves out the defects' absorption, below the Tauc gap or under 0.25 eV in r²SCAN. A nearly gapless cell's index can be a fifth from the others'.", "check_against_measurements": {"summary": "Against measurements on chalcogenide films and glasses, this method's mean error, and its root-mean-square error in a change, were: density 3% low and 4% (32 cases, and 1 with no value); Young's modulus 14% low and 20% (32 cases); index 7% high and 11% (18 cases); dielectric constant κ 4% high and 24% (8 cases, and 2 with no value); Tauc gap 22% low and 29% (27 cases). Over amorphous materials of all sorts, they were 1% high and 2% for 50 bond lengths, and 1% high and 13% for 53 coordination numbers. Between like materials the Tauc gap did no better than predicting no change. There were too few cases to judge dielectric constant κ. No formation energy or thermal conductivity was compared.", "properties": {"density": {"bar": "met", "least_change_taken_as_resolved": "10%"}, "Young's modulus": {"bar": "missed, with an error in a change of 20%, against a bar of 13% and 44% for predicting no change", "least_change_taken_as_resolved": "22%"}, "refractive index": {"bar": "missed, with an error in a change of 11%, against a bar of 3.5% and 22% for predicting no change", "least_change_taken_as_resolved": "13%"}, "mean bond length": {"bar": "missed, with an error in a change of 2.7% among films, against a bar of 2% and 22% for predicting no change", "least_change_taken_as_resolved": "4%"}, "mean coordination number": {"bar": "missed, with an error in a change of 13% (15% among films), against a bar of 10% and 69% for predicting no change", "least_change_taken_as_resolved": "17%"}}, "failed": {"Tauc gap, between like materials": "an error in a change of 29%, against a bar of 9% and 24% for predicting no change"}}, "atoms_in_the_cell": {"As": 48, "Se": 52}, "density_g_per_cm3": 4.413, "youngs_modulus_gpa": 15.233, "mean_coordination": 2.48, "mean_bond_length_angstrom": 2.433, "formation_energy_ev_per_atom": -0.024, "static_dielectric_constant": 10.455, "refractive_index": 2.892, "tauc_gap_ev": 1.556, "bulk_modulus_gpa": 13.427, "shear_modulus_gpa": 5.81, "electronic_dielectric_constant": 7.828, "hse06_gap_between_levels_at_gamma_ev": 1.651, "failures": [], "structure_from_the_learned_potential": {"cubic_cell_side_angstrom": 14.309, "positions_angstrom": {"As": [[2.631, 6.808, 1.098], [10.412, 8.278, 0.487], [6.453, 11.742, 6.755], [10.681, 2.195, 13.882], [1.279, 14.09, 2.904], [4.282, 12.825, 2.597], [2.123, 9.135, 8.66], [10.86, 5.953, 5.274], [4.092, 5.194, 13.527], [12.373, 5.351, 7.151], [12.701, 10.619, 1.885], [13.656, 13.931, 1.328], [3.958, 7.118, 6.641], [10.656, 9.517, 5.699], [8.612, 12.476, 11.9], [11.52, 13.478, 9.621], [13.003, 10.61, 8.323], [8.749, 6.473, 12.077], [13.8, 4.956, 10.272], [6.933, 4.511, 7.687], [14.093, 2.762, 12.727], [6.664, 13.196, 8.864], [5.718, 12.134, 13.932], [5.429, 0.241, 5.605], [6.378, 2.422, 10.236], [10.403, 3.881, 7.815], [9.597, 2.927, 1.726], [0.541, 1.978, 3.776], [5.954, 3.854, 1.974], [2.273, 8.158, 12.326], [11.162, 5.9, 12.698], [0.153, 1.622, 7.467], [6.137, 5.879, 0.536], [9.579, 13.981, 2.084], [0.104, 12.598, 4.483], [3.377, 1.426, 12.328], [2.475, 2.345, 5.323], [3.706, 5.254, 4.078], [4.352, 1.631, 8.971], [13.551, 7.403, 10.042], [0.793, 13.079, 10.459], [8.112, 9.545, 2.787], [13.626, 7.12, 3.064], [12.342, 12.758, 3.078], [0.797, 9.42, 5.663], [2.959, 10.506, 11.871], [3.143, 9.455, 6.417], [7.674, 7.754, 6.135]], "Se": [[9.748, 3.846, 5.457], [1.276, 3.703, 6.91], [7.538, 13.373, 5.335], [0.622, 10.854, 11.376], [7.919, 4.764, 13.615], [14.229, 11.77, 0.415], [11.56, 4.376, 10.865], [1.2, 10.583, 3.577], [4.299, 12.424, 5.911], [13.188, 1.412, 5.426], [4.388, 13.589, 9.567], [9.518, 0.025, 10.656], [6.944, 13.929, 12.859], [0.181, 12.55, 8.161], [8.538, 8.509, 13.328], [12.21, 5.208, 3.417], [9.395, 7.53, 2.592], [8.926, 5.591, 8.576], [1.926, 8.937, 0.327], [7.824, 1.31, 1.683], [10.686, 10.66, 0.479], [0.509, 5.066, 12.424], [4.711, 0.752, 3.376], [11.756, 11.514, 6.458], [3.801, 7.486, 3.052], [6.055, 4.748, 4.251], [3.528, 3.827, 2.082], [10.676, 14.118, 14.241], [2.465, 2.351, 10.308], [4.0, 10.115, 9.74], [12.232, 7.935, 11.942], [0.689, 5.567, 1.828], [2.6, 6.741, 8.586], [6.573, 12.261, 1.894], [8.914, 9.412, 7.376], [11.818, 7.341, 8.367], [5.7, 4.664, 9.753], [0.465, 7.068, 5.199], [1.663, 1.952, 13.996], [11.436, 11.133, 10.111], [12.78, 3.01, 0.426], [5.157, 2.993, 12.777], [4.484, 7.238, 12.193], [5.953, 7.821, 7.841], [7.268, 11.317, 10.22], [3.761, 13.395, 0.274], [6.474, 9.09, 4.497], [10.813, 1.404, 3.176], [13.112, 14.111, 11.338], [2.096, 0.396, 6.722], [7.479, 2.187, 7.941], [9.674, 10.935, 4.031]]}}, "structure_relaxed_by_dft": {"cubic_cell_side_angstrom": 14.258, "positions_angstrom": {"As": [[2.625, 6.824, 1.103], [10.418, 8.271, 0.4], [6.298, 11.512, 6.806], [10.564, 2.211, 13.981], [1.329, 14.065, 2.722], [4.064, 12.779, 2.668], [2.157, 8.974, 8.524], [10.833, 5.909, 5.259], [4.088, 5.264, 13.524], [12.264, 5.291, 7.199], [12.68, 10.584, 1.832], [13.632, 13.906, 1.145], [4.075, 6.975, 6.544], [10.76, 9.472, 5.636], [8.513, 12.407, 11.85], [11.384, 13.476, 9.603], [13.001, 10.644, 8.346], [8.704, 6.54, 11.936], [13.783, 4.844, 10.301], [6.801, 4.493, 7.717], [14.033, 2.763, 12.84], [6.463, 13.101, 8.83], [5.626, 11.948, 13.963], [5.396, 0.12, 5.699], [6.347, 2.347, 10.329], [10.282, 3.862, 7.847], [9.438, 2.808, 1.93], [0.649, 2.038, 3.62], [6.106, 3.97, 1.974], [2.213, 8.141, 12.26], [11.119, 5.984, 12.598], [0.195, 1.743, 7.321], [6.2, 5.992, 0.48], [9.375, 13.794, 2.023], [0.185, 12.608, 4.365], [3.332, 1.436, 12.369], [2.581, 2.448, 5.208], [3.782, 5.317, 4.011], [4.301, 1.658, 9.05], [13.634, 7.318, 9.993], [0.695, 13.1, 10.495], [8.218, 9.521, 2.745], [13.585, 7.029, 3.035], [12.335, 12.761, 2.968], [0.888, 9.485, 5.558], [2.863, 10.496, 11.739], [3.251, 9.33, 6.322], [7.764, 7.716, 6.053]], "Se": [[9.731, 3.775, 5.457], [1.25, 3.811, 6.735], [7.451, 13.107, 5.378], [0.532, 10.771, 11.188], [7.927, 4.832, 13.511], [14.185, 11.703, 0.315], [11.473, 4.408, 10.802], [1.242, 10.575, 3.447], [4.182, 12.252, 5.894], [13.239, 1.399, 5.232], [4.187, 13.519, 9.524], [9.351, 0.036, 10.607], [6.854, 13.775, 12.936], [0.089, 12.684, 8.195], [8.503, 8.551, 13.242], [12.267, 5.068, 3.511], [9.533, 7.509, 2.565], [8.832, 5.657, 8.468], [1.865, 8.928, 0.311], [7.661, 1.236, 1.677], [10.682, 10.642, 0.42], [0.436, 5.081, 12.51], [4.631, 0.759, 3.515], [11.799, 11.497, 6.416], [3.886, 7.553, 2.989], [6.149, 4.887, 4.232], [3.692, 3.851, 2.003], [10.612, 14.063, 14.202], [2.404, 2.395, 10.383], [3.967, 10.033, 9.645], [12.323, 7.977, 11.865], [0.795, 5.471, 1.902], [2.745, 6.602, 8.494], [6.33, 11.992, 2.022], [8.986, 9.406, 7.294], [11.82, 7.327, 8.394], [5.635, 4.599, 9.831], [0.494, 7.133, 5.163], [1.658, 1.942, 14.089], [11.36, 11.112, 10.076], [12.692, 2.966, 0.586], [5.123, 3.0, 12.828], [4.457, 7.303, 12.134], [6.044, 7.744, 7.766], [7.145, 11.257, 10.188], [3.658, 13.234, 0.313], [6.561, 9.106, 4.44], [10.588, 1.174, 3.295], [12.934, 14.087, 11.368], [2.164, 0.532, 6.625], [7.401, 2.193, 7.992], [9.791, 10.909, 3.97]]}}, "run_times": ["melt and quench on a learned NEP in LAMMPS, and an anneal on PET-MAD-S 1.6, 6 runs (100 atoms): 719 to 1,004 s each on 4 vCPUs (AMD EPYC, Intel Xeon).", "r²SCAN+rVV10 relaxation in VASP, 6 runs (100 atoms): 403 to 862 s each on 16 vCPUs (AMD EPYC).", "r²SCAN response to a field in VASP, with no result, 2 runs: 80 to 6,891 s each on 16 vCPUs (AMD EPYC).", "r²SCAN+rVV10 elastic constants in VASP, 6 runs (100 atoms): 689 to 998 s each on 16 vCPUs (AMD EPYC, Intel Xeon).", "HSE06 levels in VASP, 4 runs (100 atoms): 135 to 258 s each on 16 vCPUs (AMD EPYC).", "r²SCAN optical spectrum in VASP, 4 runs (100 atoms): 342 to 683 s each on 16 vCPUs (AMD EPYC, Intel Xeon).", "r²SCAN response to a field in VASP, 2 runs (100 atoms): 1,816 to 3,059 s each on 16 vCPUs (AMD EPYC).", "r²SCAN+rVV10 force constants in VASP, 2 runs (100 atoms): 503 to 516 s each on 16 vCPUs (AMD EPYC, Intel Xeon)."]}